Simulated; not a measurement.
{"formula": "TaON", "space_group": "C2/m", "property": "large polarons", "method": {"name": "r²SCAN, by Fröhlich's model and Feynman's solution of it, from the band masses, the Born charges and the vibrations at Γ", "program": "dft", "known_error": "In our tests on six simple semiconductors and halides, the electrons' coupling lay within 20% of the value that follows from measurements in five (listed by Devreese, arXiv:cond-mat/0004497) and was half of it in CuCl (whose measured phonon we took from memory), and holes, edges of d or f bands and compounds of Pb, Bi or Po weren't tested."}, "notes": ["Spin–orbit coupling is left out. Where an edge is made of the levels of Ta, other than s levels, it can change that carrier's mass severalfold, and the other values change with the mass.", "Masses are in electron masses, at the polar phonons' energy from each band edge, and α is the Fröhlich coupling. The model leaves out short-range forces, which can trap a carrier whatever its α.", "Here k is in the reciprocal vectors of the cell that is given.", "The remaining notes are on the crystal's structure and ground state.", "A real form can lie above another if it is made at high pressure or temperature. DFT can also misrank two forms, as r²SCAN puts rutile above anatase, and hcp Co above bcc.", "The gap in r²SCAN is typically 20 to 30% too narrow, by our tests."], "structure": {"cell": {"a": 13.062, "b": 3.857, "c": 6.722, "beta": 107.68}, "sites": [["Ta", "4i", 0.1023, 0, 0.2078], ["Ta", "4i", 0.1885, 0, 0.8049], ["O", "4i", 0.1403, 0, 0.5065], ["O", "4i", 0.3649, 0, 0.7893], ["N", "4i", 0.0543, 0, 0.863], ["N", "4i", 0.2586, 0, 0.1476]], "relaxed_in": "r²SCAN", "starting_structure": "a measured one from the Crystallography Open Database"}, "values": {"electron_frohlich_coupling": 1.78, "electron_polaron_binding_meV": 159, "electron_polaron_mass_m_e": 1.9, "hole_frohlich_coupling": null, "hole_polaron_binding_meV": null, "hole_polaron_mass_m_e": null, "mean_longitudinal_polar_phonon_meV": 88}, "ground_state": {"method": "r²SCAN", "program": "dft", "energy_above_hull_meV_per_atom": 42, "magnetic_order": "none"}, "notes_on_the_results": {"notes": ["ε∞ is 6.72 and ε₀ is 34.6, and 1/ε∞ − 1/ε₀, as a mean over directions, is 0.120. The longitudinal polar modes that screen most lie between 44 and 126 meV.", "Electrons, at a point near k = (0.21, 0, 0.21): the conductivity mass is 1.2, and α uses ⟨√m⟩² = 1.4. Summed over the polar modes, α is 1.78, and with a mean phonon of 88 meV the length √(ħ/2mω) is 5.6 Å. That is only a few atomic spacings, so the model's values are rough. The polaron is bound by 159 meV, and its mass is 1.9. With the band's anisotropy, the coupling adds to the polaron's mass, to first order, as α = 2.10 would in a round band. By direction and band, the masses run from about 0.69 to 5.0 or more, so one mass stands for them only roughly. At 0.39 Å⁻¹ from this edge the band is still within 0.04 eV of it, where even the heaviest fitted mass would put it 0.12 eV away. So the band is flatter along that way than the model takes it to be, or has another valley there, and these carriers' values are rough.", "Holes, at a point near k = (0, 0.33, 0): the conductivity mass is 2.5, and α uses ⟨√m⟩² = 2.2. Summed over the polar modes, α is 2.21, and with a mean phonon of 87 meV the length √(ħ/2mω) is 4.5 Å. The polaron is bound by 199 meV, and its mass is 4.7. With the band's anisotropy, the coupling adds to the polaron's mass, to first order, as α = 3.14 would in a round band. By direction and band, the masses run from about 0.94 to 20 or more, so one mass stands for them only roughly. So heavy a carrier, with so short a length, may really be a small polaron, which this model doesn't describe. Many carriers would lie further from the edge than the band was followed, so the conductivity mass and the polaron's mass are rough. The band is no ellipsoid, and by a rough estimate its warping could change the polaron's mass by over a fifth. None of these numbers for the holes counts as a value, since in some directions their band turns back short of the energy at which its mass is fitted, so that the fitted masses jump from one direction to the next, and since in r²SCAN another valley at a point near k = (0.6, 0.33, −0.02), or a flat stretch of the band, lies within 0.05 eV of their edge, and the model leaves that out.", "Each band within 0.12 eV of an edge is calculated out to 0.4 Å⁻¹ from it, and interpolated smoothly between the calculated directions. The conductivity mass is from the carriers' mean squared speed in those bands, by Boltzmann's weights. Their kT is set to two fifths of the phonons' energy, so that a parabolic band's current would be carried at that energy.", "For the coupling and the range of masses, a band is taken as a parabola in each direction, which understates α and the polaron's mass where it flattens further out. Where it doesn't reach the phonons' energy, the parabola is fitted where it comes nearest to that, and is rough. In the coupling, a split-off band counts by its Boltzmann factor at 300 K, or is left out if it's over 0.04 eV away and flat in some direction. A polaron's mass is the conductivity mass times the factor that Feynman's whole solution gives for the ellipsoid that best fits its band.", "The remaining notes are on the crystal's structure and ground state.", "The crystal lies 42 meV per atom above another structure of this formula, a measured one (COD 1525454) in space group P2_1/c."]}, "run_times": {"this_property": ["r²SCAN DFPT Γ-point phonons, permittivity and Born charges with their ground state (12 atoms, 96 k-points, 384-point k-mesh for the field's response in a reduced basis): 3.1 min on 16 vCPUs (AMD EPYC).", "r²SCAN single point with band energies, 2 runs (12 atoms, 72 k-points, bands at 197 k-points): 6 to 7 s each on 16 vCPUs (AMD EPYC).", "r²SCAN single point with band energies, 6 runs (12 atoms, 72 k-points): from 5 s (bands at 1 k-point) to 7 s (bands at 15 k-points) on 4 vCPUs, summing to 34 s.", "Together these used 56 vCPU-minutes."]}}